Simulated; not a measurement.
{"molecule": "Mo(NtBu)(OH)", "what": "How (tert-butylimido)(hydroxo)molybdenum ionises, takes up an electron and breaks into ions, in the gas", "formula": "C4H10MoNO", "ligands": {"NtBu": "tert-butylimido", "OH": "hydroxo"}, "about": "Each species is calculated as one molecule in vacuum, in its lowest form found. Molecules are chosen to fill series, and some have never been made.", "series": ["The ions of M(NtBu)(OH), in the gas", "The ions of Mo(NtBu)X, in the gas", "The ions of Mo(NtBu)ₙ(OH), in the gas", "The ions of Mo(NtBu)(OH)ₙ, in the gas", "Ions by the loss of NtBu from M(NtBu)(OH), in the gas", "Ions by the loss of NtBu from Mo(NtBu)X, in the gas", "Ions by the loss of NtBu from Mo(NtBu)(OH)ₙ, in the gas", "Ions by the loss of OH from M(NtBu)(OH), in the gas", "Ions by the loss of X from Mo(NtBu)X, in the gas", "Ions by the loss of OH from Mo(NtBu)ₙ(OH), in the gas"], "method": {"program": "PySCF 2.15.1, with density fitting. Our own code converges most of its orbitals, by direct minimisation, moves the atoms, and does some of its sums in a faster order.", "structures": "Relaxed in ωB97X-D3(BJ) and def2-TZVP (def2-SVP on C and H past 12 atoms), with core potentials beyond Kr, and with diffuse s and p functions for an anion. Differences of its forces gave the harmonic vibrations. Hirshfeld's charges and spins rest on spherical, spin-restricted Hartree–Fock atoms in their ground configurations, with fractional fillings.", "search": "A neutral's shapes, conformers and spins were searched with the learned potential OrbMol-v2, and then with DFT. Each ion was relaxed in its likely spins, first in def2-SVP, from the neutral's structure, from forms that the potential proposed and, with up to 8 atoms, from stretched and bent ones. It's the lowest form that any start reached, even if its bonds changed. Other isomers weren't searched for, and may lie lower.", "energies": "Differences of single points on those structures, with all electrons and scalar relativity (X2C), in x2c-TZVPPall with diffuse s, p and d functions (on H, x2c-TZVPall with a diffuse s). Each electronic state is the lowest found in ωB97X-D3(BJ), and the other methods start from it. Open shells are unrestricted, and so is a singlet where that was found to lower it. The main method is ωB97M-V, whose VV10 term is added after convergence, and B2GP-PLYP is a double hybrid. Each species has the spin that is lowest in ωB97M-V, unless all three other functionals put another lower. PBE0, and r²SCAN more so, tend to spread a hole or an extra electron too widely, which makes such ions too stable. An anion counts only if it holds its electron, in ωB97M-V and at its own structure, since the energy of one that doesn't depends on the basis.", "CCSD(T)": "On BHandHLYP's determinant of the same state, in x2c-QZVPPall with diffuse s to f functions (on H, x2c-TZVPPall with diffuse s and p). The empty orbitals are cut to the natural ones with fillings over about 10⁻⁴, and MP2 adds the rest. The valence is correlated, with the outer core of groups 1 to 12 and the filled d shell of groups 13 and 14. It isn't extrapolated to a complete basis.", "shared_terms": "Every method's value includes the same spin–orbit shift, from two-component X2C with Boettger's screening, in a split-valence basis, with 30% exact and 70% non-collinear Slater exchange, whose spin part is scaled where a transition metal's spin would otherwise change. In tests that scaling itself lowered a state by up to 0.14 eV (2% of an ionisation energy), and which states had it isn't recorded. The shift can also miss much of a degenerate level's lowering, which matters most in small radicals of heavy metals. Adiabatic values and thresholds are for 0 K, with the same unscaled zero-point energies. Vertical ones have none. An affinity is positive where the anion lies below the neutral.", "neutrals_whose_search_was_refined_in_PBE0-D3(BJ)_in_dft": ["OH"]}, "checks_against_measurements": ["On 24 measured vertical ionisation energies of transition metals' compounds (d⁰ and d¹⁰ halides and oxides, metallocenes and two carbonyls), ωB97M-V is off by a mean of 0.22 eV (2.3%), which passes the limit of 5% that was set beforehand, as do its trends. It had no case like this one, so this counts as unchecked.", "On 23 measured adiabatic ionisation energies of transition metals' compounds (small oxides, carbonyls, Cp compounds and three monofluorides), ωB97M-V is off by a mean of 0.22 eV (2.9%), which passes the limit of 5% that was set beforehand, as do its trends. It had no case like this one, so this counts as unchecked.", "On 36 measured adiabatic electron affinities of transition metals' compounds (mostly oxides and carbonyls, with only two halides), ωB97M-V is off by a mean of 0.20 eV (9.8%), which passes the limit of 12% that was set beforehand, as do its trends. It had no case like this one, so this counts as unchecked.", "On 14 measured vertical detachment energies (two thirds of them of metal halides' closed-shell anions), ωB97M-V is off by a mean of 0.13 eV (2.7%), but that is too few to judge. It gave no value for 1 more. Its mean signed error is -2.0%, and its largest is 0.22 eV. Its differences between related molecules are 17% off, and 5 of the 5 that are clearly not zero have the right sign. The other methods' mean errors are PBE0-D3(BJ) 11.1% on 14, r²SCAN-D4 15.0% on 14, B2GP-PLYP-D3(BJ) 5.4% on 14, CCSD(T) 1.2% on 14.", "On 16 measured thresholds of dissociative ionisation (of halomethanes, three hydrides and three carbonyls), ωB97M-V is off by a mean of 0.25 eV (2.1%), which passes the limit of 3% that was set beforehand, as do its trends. It had no case like this one, so this counts as unchecked.", "Vertical affinities and the other thresholds have no check of their own."], "check_of_the_search": "120 of these molecules, of up to 25 atoms, were drawn at random and calculated again from other starts, with twice the search. Of 63 main-group ones, 59 kept their ionisation energies and adiabatic affinity within 0.05 eV (about 0.5% of an ionisation energy), and in 1 a value changed by over 0.2 eV or only one search found the ion. Of 57 with a transition metal, 54 kept their ionisation energies and adiabatic affinity within 0.05 eV (about 0.5% of an ionisation energy), and in none a value changed by over 0.2 eV or only one search found the ion.", "check_in_a_second_code": "Psi4 1.11 repeated ωB97M-V's single points for 56 small molecules drawn at random, from its own first guess and with no search for the electronic state. Of 99 adiabatic ionisation energies and affinities, 88 agree within 0.02 eV (about 0.2% of an ionisation energy, or 1% of an affinity), and 9 differ by over 0.1 eV. In 8 of those Psi4's total energies are the higher, as they would be if it stopped in a higher state. The median difference is 0.3 meV. ", "doubts": ["Some of these results are doubtful; see the notes after them."], "ionisation": {"vertical_ionisation_energy": {"eV": {"ωB97M-V": 7.39, "PBE0-D3(BJ)": 7.47, "r²SCAN-D4": 7.58, "B2GP-PLYP-D3(BJ)": 7.57, "CCSD(T)": 7.57}, "agreement": "They agree on its sign, and span 0.19 eV (3% of ωB97M-V's).", "of_which_eV": {"spin–orbit": 0.0}}, "adiabatic_ionisation_energy": {"eV": {"ωB97M-V": 6.98, "PBE0-D3(BJ)": 6.98, "r²SCAN-D4": 6.92, "B2GP-PLYP-D3(BJ)": 6.99, "CCSD(T)": 7.07}, "agreement": "They agree on its sign, and span 0.15 eV (2% of ωB97M-V's).", "of_which_eV": {"zero-point": 0.01, "spin–orbit": 0.0}}, "the_ion's_relaxation_from_the_neutral's_structure_in_ωB97M-V_eV": -0.41, "the_orbital_that_is_emptied_in_ωB97M-V": {"percent_on": {"Mo 5s": 49, "Mo 4d": 39, "N 2p": 5, "beyond the free atoms' filled and partly filled shells": 4}, "rms_radius_Å": 1.7, "without_that_electron_it_is_a": "triplet"}}, "attachment": {"vertical_electron_affinity": {"eV": {"ωB97M-V": 0.89, "PBE0-D3(BJ)": 0.57, "r²SCAN-D4": 0.48, "B2GP-PLYP-D3(BJ)": 0.8, "CCSD(T)": 0.84}, "agreement": "They agree on its sign, and span 0.41 eV (46% of ωB97M-V's).", "of_which_eV": {"spin–orbit": 0.0}}, "adiabatic_electron_affinity": {"eV": {"ωB97M-V": 0.97, "PBE0-D3(BJ)": 0.64, "r²SCAN-D4": 0.56, "B2GP-PLYP-D3(BJ)": 0.89, "CCSD(T)": 0.93}, "agreement": "They agree on its sign, and span 0.41 eV (42% of ωB97M-V's).", "of_which_eV": {"zero-point": 0.04, "spin–orbit": 0.0}}, "anion's_vertical_detachment_energy": {"eV": {"ωB97M-V": 0.98, "PBE0-D3(BJ)": 0.63, "r²SCAN-D4": 0.54, "B2GP-PLYP-D3(BJ)": 0.9, "CCSD(T)": 0.91}, "agreement": "They agree on its sign, and span 0.44 eV (45% of ωB97M-V's).", "of_which_eV": {"spin–orbit": 0.0}}, "the_ion's_relaxation_from_the_neutral's_structure_in_ωB97M-V_eV": -0.05, "the_extra_electron's_orbital_in_the_relaxed_anion_in_ωB97M-V": {"percent_on": {"Mo 5s": 66, "Mo 4d": 30}, "rms_radius_Å": 2.2, "without_that_electron_it_is_a": "quartet"}}, "breaking": {"a_threshold_is": "The least energy that an electron has to bring, for two parts at rest in their lowest forms. An ion can appear later than that, since no barrier or rate of breaking is calculated, and attachment happens only at the molecule's resonances, which aren't calculated either. A negative threshold means that the step gives out energy. To break a bond into neutrals or an ion pair, an electron usually has to excite the molecule first, which can take several eV more than the energy given. Only the breaks that are listed were calculated, and another, such as one within a ligand or the loss of H2 or HX, may need less.", "breaks": [{"parts": [{"species": "Mo(OH)", "name": "hydroxomolybdenum", "spins": {"Mo(OH)": "sextet", "Mo(OH)⁺": "quintet", "Mo(OH)⁻": "quintet"}, "in_ωB97M-V_eV": {"adiabatic ionisation energy": 7.39, "adiabatic electron affinity": 0.74}}, {"species": "NtBu", "name": "tert-butylnitrene", "spins": {"NtBu": "triplet", "NtBu⁺": "doublet", "NtBu⁻": "doublet"}, "in_ωB97M-V_eV": {"adiabatic ionisation energy, to NtBu⁺ (rearranged)": 6.0, "adiabatic electron affinity": 0.28}, "notes": ["NtBu⁺ has 1 stretched or broken C–C bond (2.60 Å) and 1 new C–N contact at a bonding distance (1.42 Å)."]}], "thresholds": [{"bond dissociation energy at 0 K": "Mo(NtBu)(OH) → Mo(OH) + NtBu", "eV": {"ωB97M-V": 4.74, "PBE0-D3(BJ)": 4.7, "r²SCAN-D4": 4.73, "B2GP-PLYP-D3(BJ)": 5.2, "CCSD(T)": 5.2}, "agreement": "They agree on its sign, and span 0.50 eV (11% of ωB97M-V's).", "of_which_eV": {"zero-point": -0.12, "spin–orbit": 0.0}}, {"dissociative ionisation": "e⁻ + Mo(NtBu)(OH) → Mo(OH)⁺ + NtBu + 2 e⁻", "eV": {"ωB97M-V": 12.13, "PBE0-D3(BJ)": 12.28, "r²SCAN-D4": 12.49, "B2GP-PLYP-D3(BJ)": 12.66, "CCSD(T)": 12.78}, "agreement": "They agree on its sign, and span 0.65 eV (5% of ωB97M-V's).", "of_which_eV": {"zero-point": -0.12, "spin–orbit": -0.01}, "dissociation_energy_of_Mo(NtBu)(OH)⁺_into_these_in_ωB97M-V_eV": 5.15}, {"dissociative ionisation": "e⁻ + Mo(NtBu)(OH) → Mo(OH) + NtBu⁺ (rearranged) + 2 e⁻", "eV": {"ωB97M-V": 10.74, "PBE0-D3(BJ)": 10.63, "r²SCAN-D4": 10.63, "B2GP-PLYP-D3(BJ)": 11.21, "CCSD(T)": 11.34}, "agreement": "They agree on its sign, and span 0.71 eV (7% of ωB97M-V's).", "of_which_eV": {"zero-point": -0.12, "spin–orbit": 0.0}, "dissociation_energy_of_Mo(NtBu)(OH)⁺_into_these_in_ωB97M-V_eV": 3.76}, {"dissociative attachment": "e⁻ + Mo(NtBu)(OH) → Mo(OH)⁻ + NtBu", "eV": {"ωB97M-V": 4.0, "PBE0-D3(BJ)": 4.2, "r²SCAN-D4": 4.24, "B2GP-PLYP-D3(BJ)": 4.56, "CCSD(T)": 4.39}, "agreement": "They agree on its sign, and span 0.56 eV (14% of ωB97M-V's).", "of_which_eV": {"zero-point": -0.13, "spin–orbit": 0.0}, "dissociation_energy_of_Mo(NtBu)(OH)⁻_into_these_in_ωB97M-V_eV": 4.98}, {"dissociative attachment": "e⁻ + Mo(NtBu)(OH) → Mo(OH) + NtBu⁻", "eV": {"ωB97M-V": 4.46, "PBE0-D3(BJ)": 4.5, "r²SCAN-D4": 4.44, "B2GP-PLYP-D3(BJ)": 4.96, "CCSD(T)": 4.87}, "agreement": "They agree on its sign, and span 0.52 eV (12% of ωB97M-V's).", "of_which_eV": {"zero-point": -0.21, "spin–orbit": 0.0}, "dissociation_energy_of_Mo(NtBu)(OH)⁻_into_these_in_ωB97M-V_eV": 5.43}, {"ion pair": "e⁻ + Mo(NtBu)(OH) → Mo(OH)⁻ + NtBu⁺ (rearranged) + e⁻", "eV": {"ωB97M-V": 10.0, "PBE0-D3(BJ)": 10.12, "r²SCAN-D4": 10.14, "B2GP-PLYP-D3(BJ)": 10.57, "CCSD(T)": 10.54}, "agreement": "They agree on its sign, and span 0.57 eV (6% of ωB97M-V's).", "of_which_eV": {"zero-point": -0.13, "spin–orbit": 0.0}}]}, {"parts": [{"species": "Mo(NtBu)", "name": "(tert-butylimido)molybdenum", "spins": {"Mo(NtBu)": "triplet", "Mo(NtBu)⁺": "quartet", "Mo(NtBu)⁻": "quartet"}, "in_ωB97M-V_eV": {"adiabatic ionisation energy": 5.99, "adiabatic electron affinity": 0.8}}, {"species": "OH", "name": "hydroxyl radical", "spins": {"OH": "doublet", "OH⁺": "triplet", "OH⁻": "singlet"}, "in_ωB97M-V_eV": {"adiabatic ionisation energy": 12.98, "adiabatic electron affinity": 1.7}}], "thresholds": [{"bond dissociation energy at 0 K": "Mo(NtBu)(OH) → Mo(NtBu) + OH", "eV": {"ωB97M-V": 5.02, "PBE0-D3(BJ)": 5.21, "r²SCAN-D4": 5.4, "B2GP-PLYP-D3(BJ)": 5.12, "CCSD(T)": 5.02}, "agreement": "They agree on its sign, and span 0.38 eV (8% of ωB97M-V's).", "of_which_eV": {"zero-point": -0.12, "spin–orbit": -0.01}}, {"dissociative ionisation": "e⁻ + Mo(NtBu)(OH) → Mo(NtBu)⁺ + OH + 2 e⁻", "eV": {"ωB97M-V": 11.01, "PBE0-D3(BJ)": 10.87, "r²SCAN-D4": 10.92, "B2GP-PLYP-D3(BJ)": 11.12, "CCSD(T)": 11.07}, "agreement": "They agree on its sign, and span 0.25 eV (2% of ωB97M-V's).", "of_which_eV": {"zero-point": -0.12, "spin–orbit": 0.0}, "dissociation_energy_of_Mo(NtBu)(OH)⁺_into_these_in_ωB97M-V_eV": 4.03}, {"dissociative ionisation": "e⁻ + Mo(NtBu)(OH) → Mo(NtBu) + OH⁺ + 2 e⁻", "eV": {"ωB97M-V": 18.0, "PBE0-D3(BJ)": 18.16, "r²SCAN-D4": 18.39, "B2GP-PLYP-D3(BJ)": 18.05, "CCSD(T)": 17.95}, "agreement": "They agree on its sign, and span 0.44 eV (2% of ωB97M-V's).", "of_which_eV": {"zero-point": -0.16, "spin–orbit": -0.01}, "dissociation_energy_of_Mo(NtBu)(OH)⁺_into_these_in_ωB97M-V_eV": 11.01}, {"dissociative attachment": "e⁻ + Mo(NtBu)(OH) → Mo(NtBu)⁻ + OH", "eV": {"ωB97M-V": 4.23, "PBE0-D3(BJ)": 4.35, "r²SCAN-D4": 4.38, "B2GP-PLYP-D3(BJ)": 4.5, "CCSD(T)": 4.25}, "agreement": "They agree on its sign, and span 0.27 eV (6% of ωB97M-V's).", "of_which_eV": {"zero-point": -0.16, "spin–orbit": -0.01}, "dissociation_energy_of_Mo(NtBu)(OH)⁻_into_these_in_ωB97M-V_eV": 5.2}, {"dissociative attachment": "e⁻ + Mo(NtBu)(OH) → Mo(NtBu) + OH⁻", "eV": {"ωB97M-V": 3.32, "PBE0-D3(BJ)": 3.63, "r²SCAN-D4": 3.79, "B2GP-PLYP-D3(BJ)": 3.38, "CCSD(T)": 3.25}, "agreement": "They agree on its sign, and span 0.54 eV (16% of ωB97M-V's).", "of_which_eV": {"zero-point": -0.11, "spin–orbit": -0.01}, "dissociation_energy_of_Mo(NtBu)(OH)⁻_into_these_in_ωB97M-V_eV": 4.29}, {"ion pair": "e⁻ + Mo(NtBu)(OH) → Mo(NtBu)⁺ + OH⁻ + e⁻", "eV": {"ωB97M-V": 9.31, "PBE0-D3(BJ)": 9.29, "r²SCAN-D4": 9.31, "B2GP-PLYP-D3(BJ)": 9.39, "CCSD(T)": 9.29}, "agreement": "They agree on its sign, and span 0.10 eV (1% of ωB97M-V's).", "of_which_eV": {"zero-point": -0.12, "spin–orbit": 0.0}}]}], "notes": ["In ωB97M-V the lowest dissociative ionisation here is e⁻ + Mo(NtBu)(OH) → Mo(OH) + NtBu⁺ (rearranged) + 2 e⁻, at 10.74 eV. Another is lower in B2GP-PLYP-D3(BJ) and CCSD(T).", "Of the thresholds given, the lowest whose ion keeps its own bonds is e⁻ + Mo(NtBu)(OH) → Mo(NtBu)⁺ + OH + 2 e⁻, at 11.01 eV.", "In ωB97M-V the lowest dissociative attachment here is e⁻ + Mo(NtBu)(OH) → Mo(NtBu) + OH⁻, at 3.32 eV. It's the lowest in the other methods too."]}, "structures": [{"species": "Mo(NtBu)(OH)", "spin": "quartet", "⟨S²⟩_in_ωB97M-V": 3.79, "spins_relaxed": ["doublet", "quartet"], "starts_relaxed": {"by the learned potential": 70, "by DFT": 6}, "in_ωB97X-D3(BJ)": {"parts": [{"part": "Mo", "count": 1, "Hirshfeld_charge_e": 0.51, "Hirshfeld_spin": 3.03}, {"part": "NtBu", "count": 1, "distances_Å": {"Mo–N": 1.727}, "Hirshfeld_charge_e": -0.25, "Hirshfeld_spin": -0.07}, {"part": "OH", "count": 1, "distances_Å": {"Mo–O": 1.917}, "Hirshfeld_charge_e": -0.26, "Hirshfeld_spin": 0.05}], "angles_degrees": {"N–Mo–O": [156]}, "zero_point_energy_eV": 3.802, "atoms_Å": "Mo 0.000 0.000 0.000; C 1.995 3.154 -1.086; C 0.482 2.977 -0.901; C -0.236 3.032 -2.256; C -0.073 4.053 0.044; N 0.245 1.683 -0.299; H 2.395 2.371 -1.749; H 2.511 3.082 -0.116; H 2.221 4.137 -1.530; H -1.317 2.872 -2.124; H -0.084 4.010 -2.739; H 0.150 2.248 -2.926; H 0.424 3.995 1.024; H -1.153 3.908 0.197; H 0.091 5.059 -0.375; O -0.169 -1.857 -0.446; H -0.177 -2.596 -1.052"}}, {"species": "Mo(NtBu)(OH)⁺", "spin": "triplet", "⟨S²⟩_in_ωB97M-V": 2.03, "spins_relaxed": ["singlet", "triplet", "quintet"], "electronic_energies_of_other_low_spins_over_this_one_eV": {"singlet": {"ωB97M-V": 0.34, "PBE0-D3(BJ)": 0.35, "r²SCAN-D4": 0.27, "B2GP-PLYP-D3(BJ)": 0.09, "note": "This is a mixture of spins (⟨S²⟩ is 0.98 in ωB97M-V), so the pure singlet's gap may differ much. It's probably about twice as large."}}, "starts_relaxed": {"by the learned potential": 60, "by DFT": 7}, "in_ωB97X-D3(BJ)": {"parts": [{"part": "Mo", "count": 1, "Hirshfeld_charge_e": 0.97, "Hirshfeld_spin": 2.01}, {"part": "NtBu", "count": 1, "distances_Å": {"Mo–N": 1.667}, "Hirshfeld_charge_e": 0.12, "Hirshfeld_spin": -0.11}, {"part": "OH", "count": 1, "distances_Å": {"Mo–O": 1.84}, "Hirshfeld_charge_e": -0.09, "Hirshfeld_spin": 0.1}], "angles_degrees": {"N–Mo–O": [115]}, "zero_point_energy_eV": 3.811, "atoms_Å": "Mo 0.000 0.000 0.000; C 1.978 2.477 -2.130; C 0.495 2.545 -1.748; C -0.416 2.404 -2.972; C 0.173 3.808 -0.940; N 0.224 1.399 -0.878; H 2.203 1.550 -2.678; H 2.620 2.532 -1.238; H 2.220 3.329 -2.782; H -1.477 2.412 -2.680; H -0.239 3.251 -3.650; H -0.202 1.474 -3.520; H 0.807 3.878 -0.044; H -0.885 3.827 -0.638; H 0.366 4.692 -1.566; O 0.719 -1.515 -0.757; H 1.217 -1.845 -1.514"}}, {"species": "Mo(NtBu)(OH)⁻", "spin": "triplet", "⟨S²⟩_in_ωB97M-V": 2.05, "spins_relaxed": ["singlet", "triplet", "quintet"], "electronic_energies_of_other_low_spins_over_this_one_eV": {"singlet": {"ωB97M-V": 0.42, "PBE0-D3(BJ)": 0.3, "r²SCAN-D4": 0.06, "B2GP-PLYP-D3(BJ)": 0.27, "note": "This is a mixture of spins (⟨S²⟩ is 1.00 in ωB97M-V), so the pure singlet's gap may differ much. It's probably about twice as large."}}, "starts_relaxed": {"by the learned potential": 84, "by DFT": 7}, "in_ωB97X-D3(BJ)": {"parts": [{"part": "Mo", "count": 1, "Hirshfeld_charge_e": -0.08, "Hirshfeld_spin": 2.09}, {"part": "NtBu", "count": 1, "distances_Å": {"Mo–N": 1.745}, "Hirshfeld_charge_e": -0.56, "Hirshfeld_spin": -0.1}, {"part": "OH", "count": 1, "distances_Å": {"Mo–O": 1.955}, "Hirshfeld_charge_e": -0.36, "Hirshfeld_spin": 0.01}], "angles_degrees": {"N–Mo–O": [164]}, "zero_point_energy_eV": 3.766, "atoms_Å": "Mo 0.000 0.000 0.000; C 2.648 2.545 -1.129; C 1.168 2.824 -0.824; C 0.449 3.286 -2.103; C 1.053 3.909 0.259; N 0.544 1.622 -0.343; H 2.727 1.751 -1.888; H 3.154 2.187 -0.218; H 3.167 3.450 -1.497; H -0.617 3.458 -1.888; H 0.891 4.216 -2.505; H 0.512 2.496 -2.869; H 1.547 3.566 1.182; H -0.008 4.089 0.494; H 1.517 4.859 -0.065; O -0.237 -1.941 -0.009; H 0.025 -2.777 -0.386"}}], "notes_on_the_results": {"doubts": ["ωB97M-V is 0.64 eV from CCSD(T) for e⁻ + Mo(NtBu)(OH) → Mo(OH)⁺ + NtBu + 2 e⁻ (and over 0.35 eV for 5 more thresholds), so the main value is unsure.", "CCSD(T) is unsure, since its triples move it by 0.66 eV for e⁻ + Mo(NtBu)(OH) → Mo(OH)⁺ + NtBu + 2 e⁻ (and over 0.6 eV for 1 more threshold).", "In the reference determinant of B2GP-PLYP-D3(BJ), Mo(NtBu)(OH)⁺ is a mixture of spins (⟨S²⟩ is 2.24, against 2.00 for a pure triplet), which makes B2GP-PLYP-D3(BJ) less sure.", "In the reference determinant of B2GP-PLYP-D3(BJ), Mo(NtBu)(OH)⁻ is a mixture of spins (⟨S²⟩ is 2.21, against 2.00 for a pure triplet), which makes B2GP-PLYP-D3(BJ) less sure.", "The methods disagree on the spin of Mo(NtBu): the quintet is lower in PBE0-D3(BJ) and r²SCAN-D4, by up to 0.35 eV. The relaxed Mo(NtBu) is taken as the triplet in every method.", "In the reference determinant of CCSD(T), Mo(NtBu) is a mixture of spins (⟨S²⟩ is 2.23, against 2.00 for a pure triplet), which makes CCSD(T) and B2GP-PLYP-D3(BJ) less sure.", "In the reference determinant of B2GP-PLYP-D3(BJ), Mo(NtBu)⁺ is a mixture of spins (⟨S²⟩ is 4.16, against 3.75 for a pure quartet), which makes B2GP-PLYP-D3(BJ) less sure.", "In the reference determinant of B2GP-PLYP-D3(BJ), Mo(NtBu)⁻ is a mixture of spins (⟨S²⟩ is 4.26, against 3.75 for a pure quartet), which makes B2GP-PLYP-D3(BJ) less sure.", "In the reference determinant of B2GP-PLYP-D3(BJ), Mo(NtBu)(OH)⁺ at the neutral's structure is a mixture of spins (⟨S²⟩ is 2.32, against 2.00 for a pure triplet), which makes B2GP-PLYP-D3(BJ) less sure.", "In the reference determinant of B2GP-PLYP-D3(BJ), Mo(NtBu)(OH)⁻ at the neutral's structure is a mixture of spins (⟨S²⟩ is 2.22, against 2.00 for a pure triplet), which makes B2GP-PLYP-D3(BJ) less sure."]}, "run_times": ["search over shapes, conformers and spins, with the learned potential OrbMol-v2, 4 runs (3 to 17 atoms): 14 to 128 s each on 4 vCPUs (AMD EPYC, Intel Xeon).", "ωB97X-D3(BJ) relaxations of a neutral species, with its vibrations, and its single points in four functionals and with spin–orbit coupling, and its ions at that structure, its Hartree–Fock orbitals and its dipole in small fields, in PySCF, 2 runs (15 to 17 atoms): 1,207 to 1,915 s each on 8 vCPUs (Intel Xeon).", "CCSD(T) in a quadruple-zeta basis, in PySCF, 6 runs (17 atoms): 4,429 to 10,179 s each on 32 vCPUs (AMD EPYC, Intel Xeon).", "search over the ions' shapes, conformers and spins, with the learned potential OrbMol-v2, 4 runs (3 to 17 atoms): 19 to 213 s each on 4 vCPUs (AMD EPYC).", "ωB97X-D3(BJ) relaxations of a cation, with its vibrations, and its single points in four functionals and with spin–orbit coupling, in PySCF, 2 runs (15 to 17 atoms): 643 to 1,810 s each on 8 vCPUs (AMD EPYC).", "ωB97X-D3(BJ) relaxations of an anion, with its vibrations, and its single points in four functionals and with spin–orbit coupling, in PySCF, 2 runs (15 to 17 atoms): 1,260 to 2,060 s each on 8 vCPUs (AMD EPYC, Intel Xeon).", "ωB97X-D3(BJ) relaxations of a neutral species, with its vibrations, and its single points in four functionals and with spin–orbit coupling, and its ions at that structure, its Hartree–Fock orbitals and its dipole in small fields, in PySCF, 3 runs (2 to 14 atoms): 21 to 732 s each on 4 vCPUs (AMD EPYC).", "CCSD(T) in a quadruple-zeta basis, in PySCF, 9 runs (3 to 14 atoms): 58 to 909 s each on 8 vCPUs (AMD EPYC, Intel Xeon).", "ωB97X-D3(BJ) relaxations of a cation, with its vibrations, and its single points in four functionals and with spin–orbit coupling, in PySCF, 3 runs (2 to 14 atoms): 16 to 588 s each on 4 vCPUs (AMD EPYC, Intel Xeon).", "ωB97X-D3(BJ) relaxations of an anion, with its vibrations, and its single points in four functionals and with spin–orbit coupling, in PySCF, 3 runs (2 to 14 atoms): 16 to 656 s each on 4 vCPUs (AMD EPYC, Intel Xeon).", "CCSD(T) in a quadruple-zeta basis, in PySCF, 6 runs (15 atoms): 3,464 to 8,628 s each on 16 vCPUs (AMD EPYC, Intel Xeon).", "CCSD(T) in a quadruple-zeta basis, in PySCF, 3 runs (2 atoms): 8 s each on 4 vCPUs (AMD EPYC)."]}